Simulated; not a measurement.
{"formula": "AgCrHfS4", "space_group": "P2/m", "property": "magnetic ground state among collinear orders", "method": {"name": "r²SCAN", "program": "dft", "known_error": "On insulators without a U in our tests, it told rightly whether a magnet has a net moment or is an antiferromagnet in 124 of 135, missed measured ordered moments by 0.4 μB on average, and gave an order to 9 of 22 that really have none. Its competing phases and elements may have used any of our builds. Put on one zero, their energies agreed within 0.13 meV per atom in nine of ten, but about one magnetic run in fifty ended in another state."}, "notes": ["The moments are spins alone, and a site's is that within a sphere whose radius is about 0.4 of its atom's shortest bond.", "A label such as S3 counts that element's sites, in the structure's order.", "The values with spin–orbit coupling rest on a further run, with no atom moved and the spins started along c. All the others leave it out."], "caution": "Some of these results are doubtful; see the notes after them.", "values": {"magnetic_order": "antiferromagnetic", "kind_of_order_is_decided_in_this_method": true, "net_moment_μB_per_formula_unit": 0.0, "site_moments_μB": {"Cr": [2.76, -2.76], "S3": [0.04, -0.04]}, "with_spin_orbit": {"sizes_of_spin_moments_μB": {"Cr": 2.76}}, "without_it_on_the_same_k_points": {"sizes_of_spin_moments_μB": {"Cr": 2.76}}, "list_of_orders": [{"order": "the ground state's order (spins opposed in none of the Cr–Cr pairs at 3.60 Å, all at 6.13 Å, all at 6.47 Å and all at 6.53 Å)", "energy_meV_per_magnetic_atom": -8.8}, {"order": "spins opposed in none of the Cr–Cr pairs at 3.60 Å, all at 6.13 Å, none at 6.47 Å and all at 6.53 Å", "energy_meV_per_magnetic_atom": -8.2}, {"order": "spins opposed in none of the Cr–Cr pairs at 3.60 Å, all at 6.13 Å, all at 6.47 Å and none at 6.53 Å", "energy_meV_per_magnetic_atom": -8.1}, {"order": "spins opposed in none of the Cr–Cr pairs at 3.60 Å, all at 6.13 Å, none at 6.47 Å and none at 6.53 Å", "energy_meV_per_magnetic_atom": -7.8}, {"order": "parallel spins", "energy_meV_per_magnetic_atom": 0}, {"order": "spins opposed in all of the Cr–Cr pairs at 3.60 Å, none at 6.13 Å, none at 6.47 Å and all at 6.53 Å", "energy_meV_per_magnetic_atom": 9.5}]}, "structure": {"cell": {"a": 6.128, "b": 3.604, "c": 12.964, "beta": 86.31}, "sites": [["Ag", "1a", 0, 0, 0], ["Ag", "1h", 0.5, 0.5, 0.5], ["Cr", "2m", 0.0385, 0, 0.7478], ["Hf", "2n", 0.5268, 0.5, 0.7541], ["S", "2m", 0.2788, 0, 0.3569], ["S", "2m", 0.3437, 0, 0.8648], ["S", "2n", 0.1309, 0.5, 0.1461], ["S", "2n", 0.2011, 0.5, 0.6432]], "relaxed_in": "r²SCAN", "starting_structure": "a calculated one from the Materials Project"}, "ground_state": {"method": "r²SCAN", "program": "dft", "energy_above_hull_meV_per_atom": 28}, "notes_on_the_results": {"notes": ["By their coarse meshes of k-points, the list's energies can be several meV off.", "Another structure of this formula, one from the Materials Project in space group Imma, lies 24 meV per atom below the crystal.", "Spins are parallel out to 3.60 Å, and opposed in all of the Cr–Cr pairs at 6.13 Å and in all at 6.47 Å. The spins form alternating (102) layers, 4.6 Å apart.", "This is the lowest state found from 18 collinear starts. The list's distances and energies, per Cr, are from rougher runs with fewer k-points, on the structure relaxed from parallel spins. With the full k-points, and relaxed only where that promised a gain, this state lies 8.7 meV per Cr below parallel spins. Relaxing this order promised next to no gain, so its structure is the one to which the parallel start relaxed. The list leaves out further states, from −1.6 up.", "Without a U, the gap in r²SCAN of a compound with moments on an open d shell can be several times too narrow."]}}